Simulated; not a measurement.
{"formula": "ZrCoGa", "space_group": "P-62m", "property": "Bader charges", "method": {"name": "r²SCAN, with Bader's analysis of the density", "program": "our DFT code", "known_error": "In our tests on over 100 crystals, our DFT code's and VASP's mean charges of an element differed by 0.01 e in the median, and by about 0.3 e at most, in perchlorates, where our DFT code's match a calculation with all the electrons."}, "notes": ["Sites are numbered by element in the order of the structure's list, and are given only where an element's atoms differ by 0.05 e or more.", "A Bader charge is not an oxidation state: in a salt it's usually smaller, and in an alloy it also counts how the atoms share the space.", "Our own script averages the atoms' charges, and gives any maximum of the density on a bond between two like atoms of a non-metal or metalloid to those atoms.", "Electrons between the atoms, as in an electride, count as an atom's unless the density has a maximum there.", "The remaining notes are on the crystal's structure and ground state.", "r²SCAN puts the magnetic metals Cr, Fe and Co too low in energy beside many of their compounds, so one that has been made can seem unstable, most of all where that element is among its competing phases.", "r²SCAN can give a metal moments that are too large, or that the real one lacks, and can choose the wrong order."], "caution": "The crystal's structure or ground state is in some doubt; see the notes after the results.", "values": {"mean_charges_e": {"Zr": 1.48, "Co": -1.08, "Ga": -0.4}, "charges_of_unlike_sites_e": {"Co1": -0.79, "Co2": -1.23}, "mean_basin_volumes_Å3": {"Zr": 13.9, "Co": 16.3, "Ga": 16.3}}, "structure": {"cell": {"a": 7.005, "c": 3.278}, "sites": [["Zr", "3f", 0.4, 0, 0], ["Co", "1a", 0, 0, 0], ["Co", "2d", "1/3", "2/3", 0.5], ["Ga", "3g", 0.735, 0, 0.5]], "relaxed_in": "r²SCAN", "starting_structure": "a calculated one from the Materials Project"}, "ground_state": {"method": "r²SCAN", "program": "our DFT code", "energy_above_hull_meV_per_atom": 5, "magnetic_order": "ferrimagnetic", "kind_of_order_is_decided_in_this_method": false}, "notes_on_the_results": {"notes": ["The remaining notes are on the crystal's structure and ground state.", "The magnetic order is undecided, since most of the net moment is that of Co spins, alone or in chains or layers, on which the other spins' couplings largely cancel, and no order was obtained that differs only in that these alternate."]}, "run_times": {"this_property": ["Our DFT code, r²SCAN single point with Bader charges (9 atoms, 720 k-points, spin-polarised): 40 s on 16 vCPUs (AMD EPYC)."]}}